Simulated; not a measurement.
{"material": "amorphous Sn₄₅Ga₃₇In₁₈ oxide", "family": "amorphous oxide semiconductors", "design": {"base": "Sn", "second": "In", "second_percent": 18, "third": "Ga", "third_percent": 37, "fourth": null, "fourth_percent": 0}, "nominal_atomic_percent": {"Ga": 13.58, "In": 6.61, "O": 63.3, "Sn": 16.51}, "method": "One cell of this glass, which learned potentials quenched from the melt and DFT then relaxed. One cell's values scatter about the glass's. Springs kept the hot anions from pairing. So fast a quench leaves more disorder than a real glass has, and the composition may really crystallise or unmix. VASP then calculated the cells in r²SCAN+rVV10 at one k-point, without spin. A cell counts as relaxed if no force is over 0.15 eV/Å. A learned potential proposes how the ions follow a strain or a field, and directions in which it slides are pinned. That can leave one cell's modulus a fifth too high. The moduli are Voigt's averages, an upper bound. Neighbours are counted within 1.32 times the cation's usual distance to its three nearest anions, and their means are over the cations. The mean bond length averages each kind of bond's median. The formation energy is from the elements' crystals and molecules, whose runs had their own cutoff and k-meshes, with no correction. The electrons' responses are plain r²SCAN's. ε∞ is from our DFT code, by perturbation theory on a 3×3×3 mesh, with the cells as VASP had relaxed them. The ions' part of κ is VASP's, with Born charges from a finite field at one k-point. The spectrum is VASP's, of independent electrons on a 3×3×3 mesh, with the empty bands raised by HSE06's shift. Tauc's line is fitted where α is 30,000 to 200,000 per cm, and no gap is given where it ends well below the cells' lowest transitions. The index is at 633 nm, from our DFT code's ε∞, with that spectrum's dispersion.", "check_against_measurements": {"summary": "Against measurements on dense films and bulk glasses of oxides and oxynitrides, this method's mean error, and its root-mean-square error in a change, were: density 1% low and 5% (45 cases); Young's modulus 18% low and 21% (29 cases); index 1% high and 3% (34 cases); dielectric constant κ 3% low and 37% (76 cases); Tauc gap 13% low and 23% (31 cases, and 1 with no value). Over amorphous materials of all sorts, they were 1% high and 2% for 50 bond lengths, and 1% high and 13% for 53 coordination numbers. No formation energy or thermal conductivity was compared. Those cases had ε∞ from VASP's finite field at one k-point, so the index and κ with our DFT code's ε∞ haven't been compared with measurements.", "properties": {"density": {"bar": "met", "least_change_taken_as_resolved": "12%"}, "Young's modulus": {"bar": "missed, with an error in a change of 21% (23% among films), against a bar of 11% and 64% for predicting no change", "least_change_taken_as_resolved": "26%"}, "refractive index": {"bar": "missed, with an error in a change of 4.1% among films, against a bar of 3.5% and 19% for predicting no change", "least_change_taken_as_resolved": "7%"}, "dielectric constant κ": {"bar": "missed, with an error in a change of 37% (45% among films), against a bar of 15% and 90% for predicting no change", "least_change_taken_as_resolved": "57%"}, "mean bond length": {"bar": "missed, with an error in a change of 2.7% among films, against a bar of 2% and 22% for predicting no change", "least_change_taken_as_resolved": "4%"}, "mean coordination number": {"bar": "missed, with an error in a change of 13% (15% among films), against a bar of 10% and 69% for predicting no change", "least_change_taken_as_resolved": "17%"}}}, "atoms_in_the_cell": {"Ga": 14, "In": 6, "O": 64, "Sn": 17}, "density_g_per_cm3": 6.376, "youngs_modulus_gpa": 134.153, "mean_coordination": 5.459, "mean_bond_length_angstrom": 2.037, "formation_energy_ev_per_atom": -1.845, "static_dielectric_constant": 14.464, "refractive_index": 2.101, "bulk_modulus_gpa": 127.881, "shear_modulus_gpa": 50.618, "electronic_dielectric_constant": 4.214, "hse06_gap_between_levels_at_gamma_ev": 2.454, "failures": [], "structure_from_the_learned_potential": {"cubic_cell_side_angstrom": 10.718, "positions_angstrom": {"Ga": [[8.315, 6.66, 4.982], [2.835, 10.256, 4.806], [4.731, 1.807, 6.42], [1.446, 3.553, 9.817], [10.161, 1.527, 9.907], [6.901, 6.496, 0.591], [6.531, 10.025, 8.758], [6.078, 3.283, 8.752], [6.557, 1.409, 3.829], [2.906, 6.881, 5.028], [8.736, 9.434, 0.496], [10.537, 10.024, 6.24], [2.926, 8.863, 1.675], [3.465, 4.859, 7.307]], "In": [[5.852, 6.572, 7.607], [8.611, 7.667, 8.227], [3.391, 9.026, 7.466], [1.109, 1.6, 7.363], [6.006, 9.312, 5.696], [9.095, 4.385, 7.92]], "O": [[3.822, 6.858, 8.096], [2.798, 1.155, 3.741], [7.675, 5.82, 8.426], [10.518, 10.118, 4.435], [2.487, 2.221, 8.816], [4.66, 8.923, 1.33], [9.051, 7.76, 3.81], [8.14, 2.387, 3.268], [0.911, 4.928, 0.423], [5.493, 8.815, 7.778], [5.524, 2.949, 10.487], [0.399, 0.189, 9.028], [3.384, 6.498, 3.231], [8.97, 3.332, 6.03], [2.078, 5.711, 6.444], [3.201, 10.109, 9.233], [1.658, 10.45, 6.365], [4.183, 0.124, 6.105], [0.983, 2.736, 5.556], [5.809, 1.992, 2.178], [7.742, 2.727, 8.26], [0.758, 2.22, 0.282], [1.113, 7.584, 5.073], [6.264, 2.217, 5.508], [9.933, 8.435, 6.887], [3.577, 5.136, 0.945], [10.317, 6.157, 8.725], [1.851, 10.245, 0.903], [10.241, 8.388, 10.357], [4.577, 5.971, 5.666], [9.88, 4.702, 3.041], [0.636, 6.975, 2.001], [2.603, 4.824, 9.065], [7.319, 7.55, 6.324], [3.674, 8.556, 5.449], [7.541, 10.673, 1.92], [5.152, 1.744, 8.183], [6.243, 5.147, 1.86], [2.412, 7.749, 0.142], [1.561, 8.214, 8.193], [9.858, 0.86, 6.903], [7.791, 8.956, 9.549], [7.134, 10.645, 7.141], [8.719, 0.575, 10.472], [5.851, 0.268, 10.202], [4.509, 3.912, 3.588], [7.467, 8.128, 1.279], [1.507, 4.82, 4.147], [7.37, 5.238, 4.201], [3.502, 3.175, 6.227], [10.596, 3.059, 8.742], [9.812, 5.726, 6.024], [8.621, 5.762, 0.685], [2.115, 9.208, 3.286], [0.094, 1.763, 2.902], [5.633, 10.424, 3.91], [5.209, 4.576, 7.893], [2.39, 3.317, 2.328], [3.485, 1.732, 0.814], [8.203, 3.126, 0.594], [5.613, 6.576, 10.056], [8.021, 0.383, 4.726], [6.057, 7.728, 3.894], [9.946, 9.71, 1.961]], "Sn": [[3.982, 1.155, 9.709], [6.209, 9.136, 2.472], [0.583, 6.914, 6.959], [8.039, 1.58, 6.462], [8.132, 4.2, 2.302], [10.379, 4.066, 4.818], [4.512, 3.418, 1.565], [1.716, 1.355, 1.849], [1.901, 5.362, 2.225], [3.628, 6.341, 10.019], [1.335, 9.366, 9.846], [7.056, 1.522, 0.6], [5.415, 5.773, 3.828], [9.32, 0.528, 3.196], [0.143, 8.404, 3.421], [10.408, 6.455, 0.167], [2.674, 3.119, 4.401]]}}, "structure_relaxed_by_dft": {"cubic_cell_side_angstrom": 10.703, "positions_angstrom": {"Ga": [[8.296, 6.657, 4.973], [2.85, 10.241, 4.793], [4.729, 1.817, 6.424], [1.449, 3.541, 9.814], [10.124, 1.535, 9.887], [6.887, 6.485, 0.574], [6.51, 10.012, 8.759], [6.092, 3.298, 8.751], [6.539, 1.41, 3.826], [2.893, 6.855, 5.014], [8.72, 9.42, 0.499], [10.531, 10.002, 6.243], [2.915, 8.817, 1.68], [3.461, 4.842, 7.294]], "In": [[5.845, 6.564, 7.61], [8.6, 7.646, 8.235], [3.383, 9.003, 7.45], [1.111, 1.609, 7.345], [6.002, 9.302, 5.686], [9.087, 4.38, 7.904]], "O": [[3.803, 6.84, 8.067], [2.809, 1.159, 3.733], [7.664, 5.795, 8.447], [10.485, 10.101, 4.433], [2.485, 2.209, 8.806], [4.657, 8.841, 1.32], [9.029, 7.74, 3.772], [8.146, 2.392, 3.272], [0.909, 4.918, 0.423], [5.481, 8.793, 7.775], [5.541, 2.983, 10.489], [0.392, 0.192, 9.012], [3.39, 6.51, 3.2], [8.949, 3.338, 6.013], [2.045, 5.674, 6.444], [3.197, 10.082, 9.219], [1.67, 10.44, 6.357], [4.199, 0.121, 6.104], [0.974, 2.736, 5.537], [5.809, 2.011, 2.18], [7.757, 2.708, 8.264], [0.743, 2.209, 0.294], [1.102, 7.58, 5.071], [6.259, 2.236, 5.501], [9.91, 8.417, 6.889], [3.574, 5.133, 0.937], [10.313, 6.139, 8.719], [1.873, 10.231, 0.9], [10.224, 8.379, 10.341], [4.555, 5.949, 5.647], [9.887, 4.697, 3.015], [0.636, 6.973, 1.999], [2.628, 4.795, 9.063], [7.314, 7.534, 6.33], [3.677, 8.54, 5.429], [7.521, 10.663, 1.925], [5.153, 1.75, 8.191], [6.228, 5.138, 1.849], [2.383, 7.721, 0.138], [1.553, 8.205, 8.181], [9.845, 0.865, 6.887], [7.768, 8.931, 9.547], [7.106, 10.639, 7.134], [8.681, 0.567, 10.437], [5.824, 0.267, 10.213], [4.495, 3.911, 3.585], [7.46, 8.111, 1.287], [1.516, 4.845, 4.141], [7.358, 5.218, 4.193], [3.474, 3.164, 6.225], [10.589, 3.065, 8.724], [9.794, 5.728, 6.006], [8.616, 5.754, 0.684], [2.106, 9.203, 3.286], [0.106, 1.761, 2.921], [5.586, 10.409, 3.89], [5.234, 4.556, 7.822], [2.373, 3.319, 2.323], [3.483, 1.75, 0.808], [8.225, 3.109, 0.603], [5.596, 6.557, 10.016], [7.99, 0.367, 4.721], [6.069, 7.717, 3.896], [9.945, 9.72, 1.949]], "Sn": [[3.967, 1.144, 9.695], [6.194, 9.122, 2.466], [0.582, 6.906, 6.953], [8.03, 1.582, 6.455], [8.128, 4.204, 2.296], [10.365, 4.072, 4.803], [4.51, 3.427, 1.562], [1.718, 1.35, 1.85], [1.904, 5.361, 2.212], [3.613, 6.338, 9.997], [1.327, 9.361, 9.831], [7.043, 1.528, 0.599], [5.405, 5.767, 3.819], [9.305, 0.539, 3.198], [0.138, 8.398, 3.414], [10.4, 6.448, 0.164], [2.664, 3.121, 4.391]]}}, "run_times": ["r²SCAN response to a field in our DFT code, 4 runs (98 to 101 atoms): 27 to 34 s each on one H100."]}